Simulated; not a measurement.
{"material": "amorphous C₆₇H₃₃ at 2.654 g/cm³", "family": "covalent amorphous films", "design": {"base": "C", "second": "H", "second_percent": 33, "third": null, "third_percent": 0, "fourth": null, "fourth_percent": 0, "packing": 98}, "nominal_atomic_percent": {"C": 67.0, "H": 33.0}, "method": "One cell of this glass, which learned potentials quenched from the melt and DFT then relaxed. One cell's values scatter about the glass's. Springs hindered gas molecules from forming while it was hot, and where there is Si they also hinder any O from bonding to C or H. The density is an input. So fast a quench leaves far more dangling bonds than a real film has, and the composition may really crystallise or unmix. VASP then calculated the cells in r²SCAN+rVV10 at one k-point, without spin. A cell counts as relaxed if no force is over 0.15 eV/Å. A learned potential proposes how the ions follow a strain or a field, and directions in which it slides are pinned. That can leave one cell's modulus a fifth too high. The moduli are Voigt's averages, an upper bound. Neighbours are counted within 0.4 Å of the sum of their covalent radii but not across four-membered rings, and their means are over the atoms other than hydrogen. The mean bond length averages each kind of bond's median, and leaves out bonds to hydrogen. The formation energy is from the elements' crystals and molecules, whose runs had their own cutoff and k-meshes, with no correction. The electrons' responses are plain r²SCAN's. The spectrum is of independent electrons on a finer mesh, with the empty bands raised by HSE06's shift. The index is at 633 nm, from ε∞ in a finite field, with that spectrum's dispersion. A defect's absorption can pull a cell's index below √ε∞.", "check_against_measurements": {"summary": "Against measurements on deposited films, at their measured densities, this method's mean error, and its root-mean-square error in a change, were: Young's modulus 15% high and 31% (9 cases, and 4 with no value); index 31% high and 76% (10 cases, and 7 with no value); dielectric constant κ 4% low and 23% (13 cases, and 1 with no value). Over amorphous materials of all sorts, they were 1% high and 2% for 50 bond lengths, and 1% high and 13% for 53 coordination numbers. The index did no better than predicting no change. No formation energy or thermal conductivity was compared.", "properties": {"Young's modulus": {"bar": "missed, with an error in a change of 31%, against a bar of 22% and 143% for predicting no change", "least_change_taken_as_resolved": "37%"}, "dielectric constant κ": {"bar": "missed, with an error in a change of 23%, against a bar of 15% and 40% for predicting no change", "least_change_taken_as_resolved": "27%"}, "mean bond length": {"bar": "missed, with an error in a change of 2.7% among films, against a bar of 2% and 22% for predicting no change", "least_change_taken_as_resolved": "4%"}, "mean coordination number": {"bar": "missed, with an error in a change of 13% (15% among films), against a bar of 10% and 69% for predicting no change", "least_change_taken_as_resolved": "17%"}}, "failed": {"refractive index": "an error in a change of 76%, against a bar of 3.5% and 18% for predicting no change"}}, "atoms_in_the_cell": {"C": 86, "H": 42}, "density_g_per_cm3": 2.654, "youngs_modulus_gpa": 510.059, "mean_coordination": 3.721, "mean_bond_length_angstrom": 1.51, "formation_energy_ev_per_atom": 0.324, "pressure_gpa": 23.291, "bulk_modulus_gpa": 297.526, "shear_modulus_gpa": 210.026, "hse06_gap_between_levels_at_gamma_ev": 0.457, "failures": ["It gave no response to a field. Its gap in r²SCAN is under 0.25 eV, which is too narrow for a finite field."], "structure_from_the_learned_potential": {"cubic_cell_side_angstrom": 8.762, "positions_angstrom": {"C": [[4.99, 2.593, 2.93], [8.109, 4.959, 0.521], [3.588, 3.446, 7.727], [6.961, 2.959, 7.737], [1.585, 6.74, 4.939], [8.385, 2.681, 8.26], [6.028, 3.65, 2.733], [5.926, 0.259, 2.857], [6.735, 4.387, 7.276], [1.292, 8.396, 2.145], [2.447, 0.134, 5.636], [1.6, 2.098, 4.568], [5.933, 2.358, 8.701], [3.427, 5.305, 1.966], [5.491, 1.382, 3.732], [2.044, 7.587, 6.112], [1.375, 5.92, 7.437], [2.698, 6.934, 0.469], [3.465, 0.375, 8.091], [2.169, 2.919, 7.042], [4.845, 5.842, 2.19], [8.338, 0.753, 3.317], [3.62, 1.398, 0.431], [2.905, 5.635, 6.955], [0.344, 7.32, 4.337], [6.169, 0.876, 8.626], [0.572, 5.697, 0.968], [7.305, 7.116, 2.786], [4.425, 0.695, 6.956], [1.951, 0.598, 4.314], [0.866, 5.678, 2.389], [6.287, 6.725, 3.857], [4.317, 0.78, 4.383], [5.341, 7.118, 1.325], [8.504, 0.511, 6.86], [0.356, 4.912, 7.105], [3.576, 5.106, 5.638], [2.354, 6.196, 2.653], [4.297, 7.348, 5.753], [2.651, 6.529, 4.008], [3.163, 5.464, 0.543], [5.889, 4.812, 1.838], [0.28, 1.705, 2.252], [5.66, 6.962, 6.185], [8.563, 6.372, 3.287], [8.384, 7.739, 6.783], [7.44, 7.052, 7.771], [7.522, 0.451, 0.298], [0.87, 4.191, 2.739], [7.802, 5.353, 7.795], [0.863, 3.566, 7.654], [3.989, 0.124, 5.64], [7.656, 7.676, 0.346], [3.257, 0.441, 3.556], [3.289, 7.06, 6.828], [5.819, 0.266, 7.326], [2.946, 4.001, 4.972], [7.225, 8.608, 2.923], [6.682, 4.209, 5.748], [8.576, 1.131, 8.228], [3.6, 8.375, 2.466], [6.913, 5.413, 1.224], [2.524, 7.552, 1.857], [4.36, 2.662, 0.009], [0.07, 3.142, 1.98], [1.514, 6.107, 0.108], [6.716, 7.108, 5.152], [4.941, 8.248, 2.182], [2.355, 2.952, 5.547], [3.591, 7.623, 8.23], [1.015, 7.358, 7.114], [0.173, 2.43, 4.957], [6.831, 6.884, 1.361], [8.008, 7.419, 5.392], [3.935, 6.329, 4.646], [3.393, 4.843, 8.114], [2.406, 1.881, 1.161], [5.062, 6.224, 3.633], [0.803, 8.61, 3.628], [8.387, 3.48, 0.767], [1.332, 1.06, 1.735], [6.563, 1.928, 4.59], [5.999, 7.528, 7.497], [7.883, 1.653, 4.359], [6.066, 2.945, 5.362], [4.994, 7.085, 8.567]], "H": [[6.982, 3.18, 2.564], [2.436, 0.466, 7.793], [8.68, 7.484, 0.571], [1.864, 3.858, 2.489], [0.784, 0.895, 8.648], [4.964, 6.019, 8.382], [4.144, 2.982, 3.469], [2.954, 4.057, 3.907], [4.539, 4.803, 6.019], [6.102, 4.962, 5.249], [0.01, 3.458, 4.678], [0.444, 7.952, 1.686], [1.822, 2.542, 3.62], [0.829, 4.164, 3.805], [5.563, 5.913, 6.38], [2.173, 0.886, 6.333], [1.293, 5.753, 5.299], [3.443, 4.28, 2.31], [1.242, 7.959, 7.986], [0.217, 4.867, 6.036], [1.95, 2.7, 0.626], [5.755, 4.676, 7.652], [2.828, 2.387, 2.033], [1.308, 3.881, 8.596], [2.069, 1.909, 7.389], [4.651, 2.201, 2.009], [7.744, 0.943, 6.256], [4.987, 2.925, 5.413], [8.14, 5.532, 3.836], [5.524, 0.413, 0.582], [4.221, 0.955, 1.188], [6.827, 2.368, 6.833], [4.222, 3.451, 6.856], [6.391, 0.588, 6.481], [0.067, 2.488, 6.028], [4.473, 1.756, 6.801], [6.266, 2.646, 0.924], [4.301, 3.328, 0.857], [0.629, 0.723, 6.311], [7.626, 0.827, 1.298], [7.653, 4.327, 5.304], [6.153, 4.159, 3.678]]}}, "structure_relaxed_by_dft": {"cubic_cell_side_angstrom": 8.762, "positions_angstrom": {"C": [[4.955, 2.598, 2.943], [8.115, 4.947, 0.522], [3.584, 3.437, 7.704], [6.954, 2.949, 7.734], [1.586, 6.733, 4.955], [8.381, 2.677, 8.261], [6.014, 3.624, 2.711], [5.934, 0.273, 2.835], [6.713, 4.378, 7.28], [1.296, 8.393, 2.148], [2.45, 0.15, 5.65], [1.596, 2.097, 4.565], [5.933, 2.356, 8.707], [3.443, 5.289, 1.986], [5.483, 1.367, 3.719], [2.043, 7.598, 6.123], [1.37, 5.92, 7.427], [2.708, 6.893, 0.471], [3.472, 0.367, 8.107], [2.181, 2.914, 7.051], [4.855, 5.83, 2.191], [8.34, 0.751, 3.328], [3.631, 1.411, 0.439], [2.912, 5.638, 6.959], [0.344, 7.316, 4.342], [6.175, 0.879, 8.629], [0.571, 5.701, 0.969], [7.308, 7.119, 2.775], [4.425, 0.688, 6.966], [1.946, 0.601, 4.318], [0.872, 5.688, 2.398], [6.292, 6.736, 3.853], [4.297, 0.792, 4.391], [5.339, 7.094, 1.319], [8.513, 0.515, 6.863], [0.343, 4.911, 7.098], [3.564, 5.114, 5.638], [2.358, 6.2, 2.646], [4.299, 7.359, 5.757], [2.653, 6.57, 4.01], [3.195, 5.439, 0.552], [5.894, 4.796, 1.832], [0.299, 1.706, 2.283], [5.661, 6.961, 6.185], [8.563, 6.369, 3.292], [8.381, 7.744, 6.782], [7.437, 7.055, 7.769], [7.525, 0.454, 0.297], [0.88, 4.202, 2.739], [7.794, 5.345, 7.799], [0.859, 3.571, 7.656], [3.986, 0.118, 5.649], [7.657, 7.676, 0.345], [3.246, 0.403, 3.567], [3.291, 7.065, 6.833], [5.818, 0.264, 7.33], [2.933, 3.999, 4.975], [7.226, 8.619, 2.91], [6.671, 4.21, 5.762], [8.584, 1.13, 8.234], [3.613, 8.368, 2.449], [6.919, 5.399, 1.219], [2.526, 7.535, 1.855], [4.366, 2.663, 0.002], [0.078, 3.141, 1.991], [1.487, 6.115, 0.104], [6.722, 7.12, 5.149], [4.936, 8.235, 2.177], [2.35, 2.949, 5.549], [3.6, 7.612, 8.234], [1.008, 7.361, 7.12], [0.169, 2.443, 4.963], [6.831, 6.876, 1.356], [8.013, 7.423, 5.394], [3.938, 6.342, 4.645], [3.395, 4.834, 8.114], [2.412, 1.904, 1.16], [5.065, 6.224, 3.635], [0.799, 8.608, 3.633], [8.396, 3.464, 0.773], [1.348, 1.071, 1.757], [6.538, 1.923, 4.601], [5.998, 7.528, 7.496], [7.863, 1.655, 4.379], [5.997, 2.984, 5.307], [4.998, 7.073, 8.562]], "H": [[6.96, 3.13, 2.547], [2.442, 0.458, 7.809], [8.678, 7.485, 0.56], [1.868, 3.864, 2.461], [0.791, 0.896, 8.661], [4.959, 6.012, 8.375], [4.131, 2.989, 3.516], [2.925, 4.053, 3.91], [4.537, 4.791, 5.983], [6.216, 5.024, 5.231], [0.035, 3.474, 4.668], [0.448, 7.967, 1.666], [1.8, 2.558, 3.618], [0.855, 4.182, 3.812], [5.573, 5.911, 6.372], [2.185, 0.898, 6.346], [1.323, 5.733, 5.297], [3.454, 4.273, 2.353], [1.23, 7.956, 8.0], [0.199, 4.867, 6.027], [1.931, 2.687, 0.594], [5.741, 4.676, 7.672], [2.827, 2.435, 2.02], [1.321, 3.908, 8.58], [2.065, 1.909, 7.407], [4.574, 2.2, 2.037], [7.754, 0.963, 6.269], [4.922, 3.031, 5.245], [8.136, 5.527, 3.844], [5.529, 0.407, 0.584], [4.228, 0.983, 1.2], [6.834, 2.347, 6.845], [4.234, 3.447, 6.841], [6.381, 0.588, 6.473], [0.067, 2.503, 6.032], [4.484, 1.75, 6.787], [6.262, 2.643, 0.935], [4.308, 3.335, 0.85], [0.641, 0.728, 6.314], [7.65, 0.837, 1.29], [7.676, 4.209, 5.389], [6.159, 4.126, 3.664]]}}, "run_times": ["melt and quenches on learned NEPs in LAMMPS, and an anneal on PET-MAD-S 1.6, 6 runs (128 to 132 atoms): 4,743 to 6,124 s each on 4 vCPUs (Intel Xeon).", "r²SCAN+rVV10 relaxation in VASP, 6 runs (128 to 132 atoms): 309 to 1,400 s each on 16 vCPUs (AMD EPYC, Intel Xeon).", "r²SCAN response to a field in VASP, with no result, 2 runs: 52 to 75 s each on 16 vCPUs (AMD EPYC, Intel Xeon).", "r²SCAN+rVV10 elastic constants in VASP, 6 runs (128 to 132 atoms): 468 to 2,536 s each on 16 vCPUs (AMD EPYC, Intel Xeon).", "HSE06 levels in VASP, 4 runs (128 to 132 atoms): 53 to 348 s each on 16 vCPUs (AMD EPYC, Intel Xeon).", "r²SCAN optical spectrum in VASP, 4 runs (128 to 132 atoms): 260 to 953 s each on 16 vCPUs (AMD EPYC, Intel Xeon).", "r²SCAN response to a field in VASP, 2 runs (128 to 132 atoms): 627 to 1,078 s each on 16 vCPUs (AMD EPYC, Intel Xeon).", "r²SCAN+rVV10 force constants in VASP, 2 runs (128 to 132 atoms): 474 to 501 s each on 16 vCPUs (AMD EPYC, Intel Xeon)."]}